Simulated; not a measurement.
{"title": "On fluorinated rutile SnO₂(110), with 9.3 F per nm², one Sn atom takes 1 H in exchange for the surface's halide", "sort": "ligand exchange", "process": "A model of a step in thermal atomic layer etching. Materials and reagents are varied systematically, so this pair needn't be a known or workable etch.", "surface": "fluorinated rutile SnO₂(110), with 9.3 F per nm². The reacting atom is one of the top Sn atoms, chosen for its bonds to F. It starts with 5 O and 1 F as neighbours, of which 1 F is terminal.", "notation": "Each energy is that of its equation's right side less the left, so it's negative where energy is released. What isn't in square brackets is a gas.", "series": [{"series": "On fluorides and fluorinated surfaces, a metal atom takes 1 H in exchange for the surface's halide", "what_changes": "the surface", "here": "fluorinated rutile SnO₂(110), with 9.3 F per nm²"}, {"series": "On fluorinated rutile SnO₂(110), with 9.3 F per nm², one Sn atom takes 1 of an anionic ligand in exchange for the surface's halide", "what_changes": "the ligand", "here": "H"}, {"series": "On fluorinated rutile SnO₂(110), with 9.3 F per nm², one Sn atom takes one H after another", "what_changes": "their number", "here": 1}], "method": {"slab": "The slab was cut from the bulk crystal, with 4 trilayers, of which the lowest 2 are held. Some of the top layer's O were each exchanged for two F, at places that were sought with the learned potential PET-MAD and ranked in r²SCAN+rVV10. Its back has the same ending, which is held too. For this record DFT relaxed all but the 78 held atoms of the slab's 156 (Sn₄₈O₈₄F₂₄), in a periodic cell of 11.71 by 11.71 Å at 70° (1.29 nm²) that is 35 Å high.", "dft": "Plane-wave PAW DFT in our DFT code, with a cutoff of 570 eV (around which the plane waves fade out), the Γ point alone, Gaussian smearing of 0.02 eV and a dipole correction. Each gas is one molecule in a box, at the same cutoff. Structures were converged on r²SCAN+rVV10's own forces, to 0.03 eV/Å unless a doubt says otherwise, by our optimiser, in which a learned potential only chooses the next point. Each energy is then a single point with a search for lower electronic states, magnetic ones included. The values in HSE06-D3(BJ), rev-vdW-DF2, RPBE and ωB97M-V are such single points on r²SCAN+rVV10's structures, and not those methods' own minima or saddles. RPBE has no dispersion term, so can put a state that dispersion binds, as it does a large adsorbed molecule, far too high.", "search": "Each changed surface was searched with the potential PET-MAD-S 1.6, learned from r²SCAN without spin, with D3(BJ) added, in 144 to 768 relaxations from random starts, short hot dynamics, ligands placed anew and hops of anions. Only forms in which every ligand is whole and bonded to the reacting atom, and no other metal atom has moved by over 1.6 Å, were counted. Those counts include a deeper search, from new starts and with more moves of anions, for the surface without its Sn atom and 4 F. The vacancy was also searched without the limit on moves, which gained 0.1 eV at most. Molecules' shapes and spins were searched with the learned potential OrbMol-v2. DFT relaxed the lowest one or few of each, and its own lowest is given. A lower form may exist."}, "known_errors": ["This sort missed our check against the temperatures at which chlorosilanes and TiCl₄ begin to etch fluoride powders, which tests only an order. Over 17 cases, the energy of an atom's whole removal from one flat face in r²SCAN+rVV10 put 28 of 38 like pairs (74%) in the measured order, where the mark was 75% and chance gives 50%. Those cases rest on seven slabs, and no other ligand or sort of surface was tested.", "A search with twice the effort and another seed led DFT to a form of one of the changed surfaces over 0.1 eV lower in 11 of 46 repeated cases (by up to 1.33 eV). Those repeats were made without any deeper search. On halides, slabs with 1.5 to 2.1 times the atoms changed 12 cases' energies by 0.076 eV on average (2.1% of their mean size), and by at most 0.22. VASP, on the same structures and where it found the same total moments, changed 26 cases' energies by 0.035 eV on average (1.3% of their mean size), and by at most 0.18. A finer k-mesh changed 24 cases' energies by 0.007 eV on average (0.2% of their mean size), and by at most 0.08.", "With two or more ligands on the atom, one search alone can miss a far lower form. ", "Molecules and crystals passed our check of the changes between like cases, against measured or tabulated enthalpies, which include the vibrations that these energies lack. r²SCAN+rVV10's mean errors, with their shares of the enthalpies' mean size, were 0.17 eV (5%) for 19 sublimations of halides, 0.10 eV (9%) for 13 gaseous dimers and adducts, 0.31 eV (33%) for 9 gas reactions that each exchange two to four F for Cl (half of it from InF₃ alone) and 0.33 eV (35%) for 4 reactions that form gaseous acetylacetonates. In the first two groups its values mostly lie above the enthalpies. On r²SCAN+rVV10's structures the four shares were 4, 8, 50 and 52% in HSE06-D3(BJ); 11, 10, 39 and 46% in rev-vdW-DF2; 43, 42, 41 and 53% in RPBE; 4, 5, 35 and 24% in ωB97M-V.", "Energies are electronic ones, extrapolated to no smearing, with no zero-point, thermal or entropy terms and no spin–orbit coupling. They hold for this slab and coverage, and the slab's size wasn't varied for this case.", "These are differences between minima. No barrier was calculated, nor any decomposition of the ligands, and each gas is the one written molecule, though some would condense or form larger ones."], "doubts": ["Binding on this face changes with the number of layers. On the bare slab, split water is bound about 0.1 eV (6%) more weakly than with five or six."], "values": [{"quantity": "energy to take up the last ligand from its acid", "definition": "[the starting surface] + H₂ → [the surface with 1 H on its Sn atom and 1 F fewer] + HF", "eV": {"r²SCAN+rVV10": 0.49, "HSE06-D3(BJ)": 0.23, "rev-vdW-DF2": 0.33, "RPBE": 0.26, "ωB97M-V": 0.33}, "agreement": "The 4 methods with dispersion agree on the sign, and span 0.26 eV, or 53% of r²SCAN+rVV10's value. RPBE, without dispersion, has the same sign as r²SCAN+rVV10."}, {"quantity": "energy for the atom to leave with its ligands", "definition": "[the surface with 1 H on its Sn atom and 1 F fewer] → [the surface without its Sn atom and 4 F] + SnHF₃", "eV": {"r²SCAN+rVV10": 5.6, "HSE06-D3(BJ)": 5.44, "rev-vdW-DF2": 4.43, "RPBE": 2.46, "ωB97M-V": 5.65}, "agreement": "The 4 methods with dispersion agree on the sign, and span 1.22 eV, or 22% of r²SCAN+rVV10's value. RPBE, without dispersion, has the same sign as r²SCAN+rVV10."}, {"quantity": "energy for the atom to leave as its plain halide", "definition": "[the starting surface] → [the surface without its Sn atom and 4 F] + SnF₄", "eV": {"r²SCAN+rVV10": 5.96, "HSE06-D3(BJ)": 5.73, "rev-vdW-DF2": 4.69, "RPBE": 2.67, "ωB97M-V": 5.98}, "agreement": "The 4 methods with dispersion agree on the sign, and span 1.29 eV, or 22% of r²SCAN+rVV10's value. RPBE, without dispersion, has the same sign as r²SCAN+rVV10."}, {"quantity": "energy of the whole removal from this site", "definition": "[the starting surface] + H₂ → [the surface without its Sn atom and 4 F] + SnHF₃ + HF", "eV": {"r²SCAN+rVV10": 6.09, "HSE06-D3(BJ)": 5.67, "rev-vdW-DF2": 4.76, "RPBE": 2.71, "ωB97M-V": 5.98}, "agreement": "The 4 methods with dispersion agree on the sign, and span 1.33 eV, or 22% of r²SCAN+rVV10's value. RPBE, without dispersion, has the same sign as r²SCAN+rVV10."}, {"quantity": "energy to take up the last ligand from another reagent", "definition": "[the starting surface] + SiH₄ → [the surface with 1 H on its Sn atom and 1 F fewer] + SiH₃F", "eV": {"r²SCAN+rVV10": -0.67, "HSE06-D3(BJ)": -0.76, "rev-vdW-DF2": -0.77, "RPBE": -0.72, "ωB97M-V": -0.77}, "agreement": "The 4 methods with dispersion agree on the sign, and span 0.10 eV, or 15% of r²SCAN+rVV10's value. RPBE, without dispersion, has the same sign as r²SCAN+rVV10."}, {"quantity": "energy of the whole removal from this site by that reagent", "definition": "[the starting surface] + SiH₄ → [the surface without its Sn atom and 4 F] + SnHF₃ + SiH₃F", "eV": {"r²SCAN+rVV10": 4.93, "HSE06-D3(BJ)": 4.67, "rev-vdW-DF2": 3.66, "RPBE": 1.74, "ωB97M-V": 4.88}, "agreement": "The 4 methods with dispersion agree on the sign, and span 1.27 eV, or 26% of r²SCAN+rVV10's value. RPBE, without dispersion, has the same sign as r²SCAN+rVV10."}], "notes": ["In the search for the surface with 1 H on its Sn atom and 1 F fewer, the learned potential met a form 1.93 eV below its own lowest, in which a ligand broke up or bonded to another atom than a metal's, and which DFT didn't calculate. That form was passed over, so the state may be metastable."], "states": {"about": "All of these are r²SCAN+rVV10's, unless a key names another method. An atom's number is its place in the cell, and a bonded neighbour is any atom within about 1.3 times the sum of the covalent radii. A slab's gap and edges are those of the whole thin slab at its k-points, surface states and underside included, so they aren't the material's own. Where a molecule has no bound empty level, its LUMO is a state of its box. The dipole is the whole cell's, and is positive where its positive end is on top. Numbers differ from state to state. Positions are those of the reacting atom, its ligands and their bonded neighbours, or of the atoms around a vacancy, with the vacuum along +z.", "each": [{"state": "the starting surface", "formula": "Sn₄₈O₈₄F₂₄", "bonded_neighbours_Å": {"Sn139": "F151 1.90, O109 2.09, O123 2.09, O131 2.09, O127 2.09, O121 2.09"}, "bonds_that_tie_it_to_the_surface_Å": {"Sn139": [2.09, 2.09, 2.09, 2.09, 2.09]}, "bader_charges_e": {"Sn139": 2.65}, "gap_eV": {"r²SCAN+rVV10": 2.17, "HSE06-D3(BJ)": 3.29}, "band_edges_from_the_vacuum_eV": {"r²SCAN+rVV10": {"highest_filled": -9.93, "lowest_empty": -7.76}, "HSE06-D3(BJ)": {"highest_filled": -10.93, "lowest_empty": -7.64}}, "dipole_e_Å": -0.01, "positions_Å": "O109 7.16 0.92 16.07; O121 9.24 0.74 18.04; O123 6.62 -1.09 18.04; O127 5.08 1.10 18.04; O131 7.70 2.94 18.04; Sn139 7.16 0.92 18.15; F151 7.16 0.92 20.05"}, {"state": "the surface with 1 H on its Sn atom and 1 F fewer", "formula": "Sn₄₈HO₈₄F₂₃", "bonded_neighbours_Å": {"Sn139": "H156 1.70, O123 2.12, O127 2.12, O121 2.12, O131 2.12, O109 2.12"}, "bonds_that_tie_it_to_the_surface_Å": {"Sn139": [2.12, 2.12, 2.12, 2.12, 2.12]}, "ligands'_bonds_to_metal_atoms_Å": ["H: H156–Sn139 1.70"], "rise_from_its_starting_place_Å": 0.08, "bader_charges_e": {"Sn139": 2.32, "H156": -0.25}, "gap_eV": {"r²SCAN+rVV10": 2.11, "HSE06-D3(BJ)": 2.92}, "band_edges_from_the_vacuum_eV": {"r²SCAN+rVV10": {"highest_filled": -9.49, "lowest_empty": -7.38}, "HSE06-D3(BJ)": {"highest_filled": -10.16, "lowest_empty": -7.24}}, "dipole_e_Å": 0.25, "positions_Å": "O109 7.16 0.92 16.11; O121 9.27 0.74 18.02; O123 6.61 -1.12 18.02; O127 5.06 1.10 18.02; O131 7.71 2.96 18.02; Sn139 7.16 0.92 18.23; H156 7.16 0.92 19.93"}, {"state": "H₂", "formula": "H₂", "bonded_neighbours_Å": {"H1": "H2 0.74"}, "bader_charges_e": {"H1": 0.0, "H2": 0.0}}, {"state": "HF", "formula": "HF", "bonded_neighbours_Å": {"H1": "F2 0.92"}, "bader_charges_e": {"H1": 0.72, "F2": -0.72}}, {"state": "the surface without its Sn atom and 4 F", "formula": "Sn₄₇O₈₄F₂₀", "other_starts_relaxed_by_dft_lie_higher_by_eV": [0.21, 0.46], "bonded_neighbours_Å": {"O109": "Sn85 1.97, Sn90 1.98", "O121": "Sn135 1.94, Sn143 1.95", "O131": "Sn136 1.94, Sn143 1.95", "O123": "Sn139 1.95, Sn133 1.95", "O127": "Sn139 1.95, Sn134 1.95", "Sn139": "O123 1.95, O127 1.95, O110 2.01, O126 2.16, O129 2.16", "Sn143": "O131 1.95, O121 1.95, O111 2.01, O122 2.11, O132 2.11", "Sn133": "O123 1.95, O128 2.04, O117 2.05, O115 2.06, F144 2.09, F149 2.15"}, "gap_eV": {"r²SCAN+rVV10": 1.68, "HSE06-D3(BJ)": 2.74}, "dipole_e_Å": 1.01, "positions_Å": "O109 7.17 0.92 16.01; O121 9.44 0.78 18.42; O123 6.51 -1.29 18.44; O127 4.86 1.07 18.44; O131 7.81 3.11 18.42; Sn133 7.75 -2.73 18.02; Sn139 4.66 -0.83 18.03; Sn143 9.67 2.67 18.02"}, {"state": "SnHF₃", "formula": "SnHF₃", "bonded_neighbours_Å": {"Sn1": "H2 1.69, F3 1.90, F5 1.90, F4 1.90"}, "bader_charges_e": {"Sn1": 2.35, "H2": -0.23, "F3": -0.71, "F4": -0.71, "F5": -0.71}, "homo_lumo_gap_eV": {"r²SCAN+rVV10": 6.88, "HSE06-D3(BJ)": 8.06}, "positions_Å": "Sn1 8.31 7.72 8.32; H2 6.66 7.70 8.66; F3 9.34 6.58 9.43; F4 9.12 9.42 8.50; F5 8.74 7.17 6.55"}, {"state": "SnF₄", "formula": "SnF₄", "bonded_neighbours_Å": {"Sn1": "F5 1.88, F4 1.88, F2 1.88, F3 1.88"}, "bader_charges_e": {"Sn1": 2.72, "F5": -0.68}}, {"state": "SiH₄", "formula": "SiH₄", "bonded_neighbours_Å": {"Si1": "H2 1.48, H4 1.48, H3 1.48, H5 1.48"}, "bader_charges_e": {"Si1": 2.77, "H5": -0.69}}, {"state": "SiH₃F", "formula": "SiH₃F", "bonded_neighbours_Å": {"Si1": "H3 1.48, H2 1.48, H4 1.48, F5 1.60"}, "bader_charges_e": {"Si1": 2.96, "H4": -0.7, "F5": -0.87}}]}, "run_times": ["r²SCAN+rVV10 relaxation in our DFT code, with the learned potential PET-MAD choosing the steps, 7 runs (151 to 156 atoms): 72 to 251 s each on 16 vCPUs (AMD EPYC, Intel Xeon).", "r²SCAN+rVV10 single point in our DFT code, with a search for lower electronic states, 7 runs (151 to 156 atoms): 98 to 173 s each on 16 vCPUs (AMD EPYC, Intel Xeon).", "search for low forms with the learned potential PET-MAD and D3(BJ), 5 runs (151 to 156 atoms): 1,248 to 5,797 s each on 16 vCPUs (AMD EPYC, Intel Xeon).", "search for low forms with the learned potential PET-MAD and D3(BJ) (156 atoms): 2,001 s on 32 vCPUs (Intel Xeon).", "rev-vdW-DF2 single point in our DFT code, with a search for lower electronic states, 4 runs (151 to 156 atoms): 67 to 197 s each on 16 vCPUs (AMD EPYC, Intel Xeon).", "RPBE single point in our DFT code, with a search for lower electronic states, 4 runs (151 to 156 atoms): 55 to 121 s each on 16 vCPUs (AMD EPYC, Intel Xeon).", "HSE06-D3(BJ) single point in our DFT code, with a search for lower electronic states (156 atoms): 15 s on one H200.", "ωB97M-V single point in our DFT code, with a search for lower electronic states (156 atoms): 35 s on one H200.", "HSE06-D3(BJ) single point in our DFT code, with a search for lower electronic states (156 atoms): 20 s on one H100.", "ωB97M-V single point in our DFT code, with a search for lower electronic states (156 atoms): 45 s on one H100.", "search for a molecule's low forms with the learned potential OrbMol-v2, 6 runs (2 to 5 atoms): 12 to 16 s each on 8 vCPUs (AMD EPYC, Intel Xeon).", "r²SCAN+rVV10 relaxation of a molecule in our DFT code, with the learned potential OrbMol-v2 choosing the steps, 6 runs (2 to 5 atoms): 10 to 86 s each on 16 vCPUs (AMD EPYC, Intel Xeon).", "r²SCAN+rVV10 single point of a molecule in our DFT code, with a search for lower electronic states, 6 runs (2 to 5 atoms): 32 to 86 s each on 8 vCPUs (AMD EPYC, Intel Xeon).", "rev-vdW-DF2 single point of a molecule in our DFT code, with a search for lower electronic states, 6 runs (2 to 5 atoms): 16 to 44 s each on 8 vCPUs (AMD EPYC, Intel Xeon).", "RPBE single point of a molecule in our DFT code, with a search for lower electronic states, 6 runs (2 to 5 atoms): 8 to 23 s each on 8 vCPUs (AMD EPYC, Intel Xeon).", "HSE06-D3(BJ) single point of a molecule in our DFT code, with a search for lower electronic states, 5 runs (2 to 5 atoms): 19 to 56 s each on 8 vCPUs (AMD EPYC, Intel Xeon).", "ωB97M-V single point of a molecule in our DFT code, with a search for lower electronic states, 5 runs (2 to 5 atoms): 66 to 215 s each on 8 vCPUs (AMD EPYC, Intel Xeon).", "HSE06-D3(BJ) single point in our DFT code, with a search for lower electronic states, 2 runs (151 atoms): 732 to 964 s each on 16 vCPUs (AMD EPYC, Intel Xeon).", "ωB97M-V single point in our DFT code, with a search for lower electronic states, 2 runs (151 atoms): 1,204 to 1,850 s each on 16 vCPUs (AMD EPYC, Intel Xeon).", "HSE06-D3(BJ) single point of a molecule in our DFT code, with a search for lower electronic states (5 atoms): 10 s on one H200.", "ωB97M-V single point of a molecule in our DFT code, with a search for lower electronic states (5 atoms): 13 s on one H200."]}